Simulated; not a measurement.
{"material": "amorphous Sr₀.₇Hf₀.₃O₁.₃ on GaN", "family": "amorphous insulators on GaN and silicon carbide", "design": {"channel": "GaN", "host": "Sr", "guest": "Hf", "share": 0.3, "nitrogen": 0}, "what": "one cell of amorphous Sr₀.₇Hf₀.₃O₁.₃", "formula": "Hf13Sr30O56", "method": "Quenched from the melt with the learned potential PET-MAD, which also gave the vibrations, and relaxed with its cell in r²SCAN (our DFT code). The gap with vibrations is from one snapshot, so its difference from the gap at rest is noisy. A gap is at Γ. It passes over one filled level for every 20 anions, and up to as many empty ones that are spread over fewer than ten atoms. Our DFT code is version 0.2.0, and VASP is version 6.6.1, in our patched build r10. PET-MAD gives forces in two ways, as the gradient of its energy and by a quicker direct prediction, which needn't agree with it. This cell was quenched with the gradient, and the glasses in the method's own check against measurements with the direct forces. The optical permittivity is from r²SCAN in VASP.", "check_against_measurements": {"summary": "Barriers for holes were compared with 18 photoemission values from three groups, mostly of simple oxides on GaN. A change of insulator within one group's values was 0.63 eV off, against 1.03 eV for predicting no change, but among the metal oxides alone it was hardly better than predicting no change. Barriers for electrons failed the same check (1.6 eV off, no better than no change), and oxynitrides, the interface's own dipole and the other properties are unchecked.", "properties": {"barrier for holes": {"bar": "missed, with an error in a change of 0.63 eV, where 0.5 was allowed and predicting no change gives 1.03", "least_change_taken_as_resolved": "0.65 eV"}}, "failed": {"barrier for electrons": "an error in a change of 1.63 eV, against a bar of 0.50 and 1.60 for predicting no change"}}, "known_limit": "Against 12 measured cases on GaN and SiC, ten of this method's conduction edges were within about 0.8 eV, as often high as low. MgO's was about 3 eV too low, and that of an oxide of Al and Ti 1.5 eV too high. So a change in the barrier for electrons between insulators was no better than predicting none.", "caveats": ["By our own rule, a cell is partly crystallised if its cations' strongest Bragg peak is over half a perfect crystal's. Glassy ones have 0.15 to 0.4 of it, and some lie between.", "The hybrid's gaps of these glasses can miss those of real films by about 2 eV either way. Silica's is 9.9 eV against a measured 8.9 (Afanas'ev and Stesmans, 2000), and MgO's barriers on GaN are 2.3 eV for holes and 0.1 for electrons, against a measured 1.2 and 2.8 (Supardan and colleagues, 2019)."], "quench_ps": 13.8, "partly_crystallised": false, "density_g_cm3": 5.444, "optical_permittivity_zz": 3.23, "gap_ev": {"r2scan": 3.049, "hse06": 3.984, "dielectric_dependent_pbe0": 5.214, "dielectric_dependent_pbe0_with_vibrations": 5.113}, "cations": {"Hf": {"anions_around": 5.308, "median_bond_angstrom": 2.057}, "Sr": {"anions_around": 5.867, "median_bond_angstrom": 2.562}}, "largest_force_left_ev_angstrom": 0.023, "structure_from_learned_potential": {"lattice_angstrom": [[12.141, 0.0, 0.0], [0.0, 12.141, 0.0], [0.0, 0.0, 12.141]], "sites_fractional": [["Hf", 0.2707, 0.9075, 0.6098], ["Hf", 0.5966, 0.4992, 0.3898], ["Hf", 0.0545, 0.4277, 0.6432], ["Sr", 0.8119, 0.8983, 0.0844], ["Sr", 0.282, 0.6239, 0.1075], ["O", 0.0204, 0.7852, 0.3898], ["O", 0.4239, 0.9129, 0.9687], ["Hf", 0.519, 0.8245, 0.0782], ["O", 0.3083, 0.5312, 0.8691], ["O", 0.2464, 0.7457, 0.2661], ["O", 0.2248, 0.0714, 0.6205], ["O", 0.8191, 0.8252, 0.8951], ["O", 0.0198, 0.5057, 0.4984], ["Hf", 0.5432, 0.2422, 0.7598], ["O", 0.5776, 0.1909, 0.6042], ["O", 0.5012, 0.6334, 0.7866], ["O", 0.731, 0.1553, 0.394], ["O", 0.6205, 0.9692, 0.0467], ["Sr", 0.8044, 0.4331, 0.8557], ["O", 0.0812, 0.2763, 0.0409], ["Sr", 0.9554, 0.1729, 0.9254], ["O", 0.165, 0.4799, 0.0404], ["Hf", 0.4885, 0.0745, 0.0168], ["O", 0.328, 0.1158, 0.0404], ["Sr", 0.4992, 0.015, 0.5284], ["O", 0.5124, 0.6055, 0.3036], ["Sr", 0.6295, 0.0336, 0.2652], ["Sr", 0.1209, 0.3704, 0.3478], ["O", 0.7171, 0.364, 0.4957], ["O", 0.6236, 0.3552, 0.2881], ["Sr", 0.4179, 0.7636, 0.3766], ["O", 0.7162, 0.88, 0.6858], ["O", 0.5841, 0.5802, 0.5359], ["Sr", 0.2672, 0.3195, 0.964], ["O", 0.9987, 0.2285, 0.3222], ["Sr", 0.4246, 0.3087, 0.2409], ["Sr", 0.4424, 0.4902, 0.634], ["Sr", 0.3078, 0.033, 0.8458], ["O", 0.0962, 0.5694, 0.7189], ["O", 0.4936, 0.1414, 0.3716], ["Sr", 0.6455, 0.3477, 0.0822], ["O", 0.4742, 0.8835, 0.2206], ["O", 0.1539, 0.3679, 0.7805], ["Sr", 0.8312, 0.3414, 0.3193], ["Sr", 0.3457, 0.0451, 0.2689], ["Sr", 0.6763, 0.7404, 0.3013], ["Sr", 0.8095, 0.2136, 0.6241], ["O", 0.6967, 0.2623, 0.7991], ["Sr", 0.925, 0.0487, 0.322], ["O", 0.6662, 0.7575, 0.1053], ["O", 0.545, 0.1746, 0.1295], ["Hf", 0.1396, 0.5483, 0.8825], ["O", 0.2051, 0.8833, 0.7601], ["O", 0.754, 0.5568, 0.3595], ["O", 0.8458, 0.7224, 0.5662], ["O", 0.9844, 0.8193, 0.7283], ["O", 0.6357, 0.4957, 0.9561], ["Sr", 0.05, 0.7031, 0.5829], ["Sr", 0.1429, 0.1292, 0.4436], ["Sr", 0.714, 0.0067, 0.8358], ["O", 0.4833, 0.3837, 0.4536], ["O", 0.5275, 0.1125, 0.8644], ["O", 0.8499, 0.3438, 0.0455], ["O", 0.8704, 0.091, 0.7689], ["O", 0.9597, 0.037, 0.5112], ["Hf", 0.1661, 0.8434, 0.364], ["Sr", 0.7871, 0.5314, 0.5788], ["Sr", 0.1278, 0.1211, 0.1418], ["Sr", 0.9421, 0.6142, 0.3434], ["O", 0.3589, 0.2185, 0.7579], ["O", 0.59, 0.8575, 0.4514], ["O", 0.1326, 0.1364, 0.8204], ["Sr", 0.8018, 0.8999, 0.493], ["O", 0.2508, 0.2253, 0.2856], ["O", 0.1665, 0.6975, 0.9433], ["O", 0.7751, 0.6193, 0.7634], ["O", 0.907, 0.3827, 0.6821], ["O", 0.1402, 0.2993, 0.567], ["Sr", 0.024, 0.0087, 0.6895], ["Hf", 0.0019, 0.4147, 0.069], ["Hf", 0.2068, 0.2257, 0.7079], ["Sr", 0.3469, 0.7488, 0.8467], ["O", 0.4304, 0.413, 0.0464], ["O", 0.9809, 0.5059, 0.9301], ["O", 0.496, 0.3947, 0.7927], ["O", 0.1354, 0.9881, 0.2923], ["O", 0.2191, 0.7784, 0.5196], ["O", 0.992, 0.4666, 0.2254], ["Hf", 0.4741, 0.511, 0.9154], ["Hf", 0.8312, 0.7702, 0.7325], ["O", 0.9807, 0.0073, 0.0387], ["Hf", 0.6015, 0.2542, 0.4423], ["Sr", 0.6721, 0.6787, 0.9227], ["Sr", 0.5755, 0.7516, 0.6319], ["Sr", 0.0428, 0.849, 0.9129], ["O", 0.3103, 0.949, 0.4396], ["O", 0.4553, 0.6801, 0.0125], ["O", 0.4191, 0.8845, 0.6636], ["O", 0.7873, 0.9091, 0.282]]}, "structure_after_r2scan": {"lattice_angstrom": [[12.152, 0.261, 0.152], [0.261, 12.178, -0.336], [0.152, -0.336, 12.064]], "sites_fractional": [["Hf", 0.2714, 0.9074, 0.6097], ["Hf", 0.5955, 0.4973, 0.3851], ["Hf", 0.0538, 0.4289, 0.6484], ["Sr", 0.814, 0.8825, 0.0833], ["Sr", 0.2949, 0.6077, 0.1135], ["O", 0.0264, 0.7912, 0.3984], ["O", 0.4222, 0.9152, 0.973], ["Hf", 0.5172, 0.8251, 0.0788], ["O", 0.3054, 0.5396, 0.8751], ["O", 0.2547, 0.7408, 0.2663], ["O", 0.2191, 0.0702, 0.6205], ["O", 0.8231, 0.8231, 0.8899], ["O", 0.0268, 0.5032, 0.5036], ["Hf", 0.543, 0.2396, 0.7588], ["O", 0.5845, 0.1904, 0.5998], ["O", 0.4976, 0.635, 0.786], ["O", 0.7356, 0.1535, 0.3755], ["O", 0.6193, 0.9631, 0.0459], ["Sr", 0.8082, 0.4332, 0.8568], ["O", 0.0837, 0.2809, 0.0463], ["Sr", 0.9518, 0.1755, 0.9391], ["O", 0.1601, 0.4844, 0.0443], ["Hf", 0.4906, 0.075, 0.0132], ["O", 0.3316, 0.1255, 0.0409], ["Sr", 0.4968, 0.0194, 0.5253], ["O", 0.5118, 0.598, 0.2968], ["Sr", 0.6335, 0.0324, 0.2559], ["Sr", 0.1154, 0.3687, 0.3522], ["O", 0.7181, 0.3598, 0.4933], ["O", 0.6248, 0.3501, 0.2836], ["Sr", 0.4198, 0.7576, 0.3839], ["O", 0.7216, 0.8766, 0.6861], ["O", 0.5751, 0.5844, 0.5327], ["Sr", 0.2689, 0.3211, 0.9662], ["O", 0.0013, 0.2207, 0.3131], ["Sr", 0.4243, 0.2997, 0.2486], ["Sr", 0.4396, 0.4938, 0.633], ["Sr", 0.311, 0.0341, 0.845], ["O", 0.0901, 0.5736, 0.7264], ["O", 0.4966, 0.1397, 0.3693], ["Sr", 0.6397, 0.3533, 0.0754], ["O", 0.4795, 0.8787, 0.2294], ["O", 0.1522, 0.3742, 0.7857], ["Sr", 0.8318, 0.3385, 0.3025], ["Sr", 0.3441, 0.0386, 0.27], ["Sr", 0.6709, 0.7358, 0.2949], ["Sr", 0.8149, 0.2095, 0.62], ["O", 0.6907, 0.2623, 0.8068], ["Sr", 0.9212, 0.0442, 0.3168], ["O", 0.6643, 0.7531, 0.0991], ["O", 0.5499, 0.1773, 0.1235], ["Hf", 0.1342, 0.5522, 0.8891], ["O", 0.204, 0.8852, 0.7602], ["O", 0.751, 0.5513, 0.3571], ["O", 0.8561, 0.7112, 0.5565], ["O", 0.984, 0.827, 0.7164], ["O", 0.6339, 0.4996, 0.9489], ["Sr", 0.0661, 0.6979, 0.5819], ["Sr", 0.1345, 0.1286, 0.4454], ["Sr", 0.7228, 0.0094, 0.8396], ["O", 0.4838, 0.384, 0.4509], ["O", 0.5295, 0.1097, 0.8607], ["O", 0.8513, 0.3482, 0.0507], ["O", 0.8731, 0.0975, 0.7756], ["O", 0.9487, 0.0512, 0.5138], ["Hf", 0.1709, 0.8439, 0.364], ["Sr", 0.7869, 0.5256, 0.5739], ["Sr", 0.1238, 0.1296, 0.1511], ["Sr", 0.9355, 0.6219, 0.3581], ["O", 0.358, 0.2146, 0.7604], ["O", 0.5919, 0.8526, 0.457], ["O", 0.1327, 0.1429, 0.8245], ["Sr", 0.8102, 0.8929, 0.4915], ["O", 0.2505, 0.2211, 0.2926], ["O", 0.154, 0.7044, 0.9473], ["O", 0.7796, 0.6184, 0.7559], ["O", 0.9067, 0.3819, 0.6784], ["O", 0.1412, 0.2965, 0.5711], ["Sr", 0.0244, 0.013, 0.6872], ["Hf", 0.0013, 0.4217, 0.0734], ["Hf", 0.2059, 0.2261, 0.712], ["Sr", 0.3359, 0.7477, 0.8575], ["O", 0.4274, 0.4255, 0.0451], ["O", 0.9755, 0.5118, 0.9384], ["O", 0.4901, 0.3942, 0.7873], ["O", 0.1381, 0.9835, 0.2887], ["O", 0.2334, 0.7726, 0.5162], ["O", 0.9876, 0.4672, 0.2347], ["Hf", 0.4728, 0.5153, 0.9129], ["Hf", 0.8372, 0.766, 0.7256], ["O", 0.9663, 0.0121, 0.0483], ["Hf", 0.6069, 0.2538, 0.438], ["Sr", 0.6671, 0.6802, 0.9096], ["Sr", 0.5748, 0.7575, 0.6338], ["Sr", 0.0401, 0.8581, 0.9057], ["O", 0.3056, 0.9467, 0.4387], ["O", 0.4525, 0.6826, 0.0139], ["O", 0.4191, 0.8969, 0.6624], ["O", 0.7898, 0.895, 0.2839]]}, "run_times": ["r²SCAN and HSE06 on the channel's crystal in our DFT code (4 atoms): 11 s on 16 vCPUs (Intel Xeon).", "melt and quench of the insulator on the channel with PET-MAD, 10 runs (283 atoms): 1,116 to 3,912 s each on 16 vCPUs (AMD EPYC).", "r²SCAN relaxation of the stack in our DFT code, 10 runs (373 atoms): 439 to 1,441 s each on 16 vCPUs (Intel Xeon).", "melt, quench and vibrations of the glass with PET-MAD, on its energy's gradient, 6 runs (99 atoms): 1,680 to 2,573 s each on 4 vCPUs (Intel Xeon).", "r²SCAN relaxation of the glass in our DFT code, 6 runs (99 atoms): 107 to 550 s each on 16 vCPUs (AMD EPYC).", "levels of the glass in our DFT code, once with HSE06 and twice with dielectric-dependent PBE0, 6 runs (99 atoms): 433 to 685 s each on 16 vCPUs (AMD EPYC, Intel Xeon)."]}